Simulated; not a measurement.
{"material": "Zn(0001) on N-ended MoN(11−20) (δ-MoN structure)", "family": "metal films on conducting carbides and nitrides", "design": {"metal": "Zn(0001)", "substrate": "MoN(11-20):N"}, "interface": "Zn(0001) on N-ended MoN(11−20) (δ-MoN structure)", "metal_structure": "hcp", "model": "A clean film on a clean face, at 0 K. It is strained to a common cell with at least six of its atoms to a layer, and never to a smaller one or a multiple of that, even where the two lattices match, so it usually meets the face at many different sites. The work of adhesion is the work to part them, or twice the metal's surface energy if that is less. The contact angle follows from it by the Young–Dupré equation.", "method": "r²SCAN+rVV10 with PAW at 450 eV, in the DFT code. The learned potential PET-MAD searched for the face's reconstruction and the film's placing, and DFT relaxed the lowest that it found, with the ceramic's lower half held and the film's outer layers rigid. There is no dipole correction. Each material's crystal and surface energy, and an insulator's band edges, were calculated once beforehand, and aren't among this design's timed runs.", "check_against_measurements": {"summary": "The work of adhesion was compared with published wetting, mostly read at second hand (Samsonov 1980, Xiao 1996, Nicholas 1998, Frage 2002, and others). Nearly all is of liquid drops, whose works were divided by 0.78, the median ratio of the liquids' measured tensions to the calculated surface energies. Only six pairs on these crystals were scored, too few for a verdict. Changes between Ag, Cu, Co and Ni on TiN were 0.89 J/m² off, against 1.68 for predicting none. The one change of substrate was 2.7 J/m² off, against a single doubtful angle for Co on ZrN, so the least change is supported only for a change of metal. On TiN and TiC, Ag, Cu, Co and Sn came out 0.5 to 1.2 J/m² too high. Pairs that reacted in the laboratory or were disputed were left out, though some are allowed here, such as Co on TiC. The angle was not scored, and the height is unchecked. Those six are all on the rock salt structure. Two that were found later, Cu on Mo₂C and Ag on Ti₂SnC, were missed by 0.1 and 0.2 J/m². The second was calculated to wet fully, so its value is just twice silver's surface energy. The other structures are unchecked, as are films of Sb, Bi and compounds.", "properties": {"work of adhesion": {"bar": "missed, with an error in a change of 1.30 J/m² where at most 0.45 was allowed, on 4 independent changes where 8 were needed", "least_change_taken_as_resolved": "1.5 J/m²"}}}, "warnings": ["This face's ending names its highest atoms, or an ionic crystal's highest cation, which needn't make up its whole outer plane."], "work_of_adhesion_J_per_m2": 0.74, "work_to_part_J_per_m2": 0.74, "work_to_part_before_sides_relax_J_per_m2": 0.96, "work_to_part_by_PET_MAD_J_per_m2": 0.5, "given_back_as_sides_relax_J_per_m2": {"film": 0.14, "ceramic": 0.08}, "contact_angle_degrees": 73, "metal_surface_energy_J_per_m2": 0.58, "ceramic_surface_energy_mean_of_both_faces_J_per_m2": 2.89, "first_layer_above_highest_ceramic_atom_angstrom": 2.02, "first_layer_to_nearest_ceramic_atom": {"Zn–Mo": {"least_angstrom": 3.16, "mean_angstrom": 3.72, "film_atoms": 19, "film_atoms_near_the_least": 6, "near_means_within_angstrom": 0.35}, "Zn–N": {"least_angstrom": 1.99, "mean_angstrom": 2.9, "film_atoms": 19, "film_atoms_near_the_least": 7, "near_means_within_angstrom": 0.35}}, "in_the_top_angstrom_of_a_cell_of_the_bare_face": "2 N", "area_angstrom2": 111.6, "film_principal_strains": [0.0033, -0.0131], "angle_as_laid_between_film_shortest_in_plane_bond_and_face_shortest_repeat_degrees": 23.8, "k_mesh": [3, 3, 1], "crystals": ["MoN is indexed in P63mc, with a = 5.723 Å, c = 5.630 Å, as DFT relaxed it. It started from the Crystallography Open Database's entry 1532798, which PET-MAD relaxed first."], "structure_relaxed_by_PET_MAD": {"cell_angstrom": [[0.0, 11.26, 0.0], [-9.913, 5.63, 0.0], [0.0, 0.0, 28.714]], "elements": ["Mo", "Mo", "Mo", "Mo", "N", "N", "N", "N", "N", "N", "N", "N", "Mo", "Mo", "Mo", "Mo", "Mo", "Mo", "N", "N", "N", "N", "N", "N", "Mo", "Mo", "Mo", "Mo", "N", "N", "Mo", "Mo", "Mo", "Mo", "Mo", "Mo", "N", "N", "N", "N", "N", "N", "N", "N", "Mo", "Mo", "Mo", "Mo", "N", "N", "N", "N", "N", "N", "Mo", "Mo", "Mo", "Mo", "Mo", "Mo", "Mo", "Mo", "N", "N", "Mo", "Mo", "Mo", "Mo", "N", "N", "N", "N", "N", "N", "N", "N", "Mo", "Mo", "Mo", "Mo", "N", "N", "N", "N", "Mo", "Mo", "N", "N", "Mo", "Mo", "Mo", "Mo", "Mo", "Mo", "N", "N", "Zn", "Zn", "Zn", "Zn", "Zn", "Zn", "Zn", "Zn", "Zn", "Zn", "Zn", "Zn", "Zn", "Zn", "Zn", "Zn", "Zn", "Zn", "Zn", "Zn", "Zn", "Zn", "Zn", "Zn", "Zn", "Zn", "Zn", "Zn", "Zn", "Zn", "Zn", "Zn", "Zn", "Zn", "Zn", "Zn", "Zn", "Zn", "Zn", "Zn", "Zn", "Zn", "Zn", "Zn", "Zn", "Zn", "Zn", "Zn", "Zn", "Zn", "Zn", "Zn", "Zn", "Zn", "Zn", "Zn", "Zn", "Zn", "Zn", "Zn", "Zn", "Zn", "Zn", "Zn", "Zn", "Zn", "Zn", "Zn", "Zn", "Zn", "Zn", "Zn", "Zn", "Zn", "Zn", "Zn"], "positions_angstrom": [[-7.472, 14.012, 12.496], [-7.478, 8.372, 12.504], [-2.428, 11.195, 12.463], [-2.427, 5.57, 12.511], [-3.943, 4.289, 12.466], [-3.956, 9.913, 12.477], [-5.957, 12.724, 12.478], [-5.954, 7.1, 12.475], [-2.352, 1.374, 13.682], [-2.444, 7.014, 13.81], [-7.536, 15.424, 13.802], [-7.568, 9.825, 13.797], [-7.419, 11.282, 12.467], [-7.401, 5.638, 12.489], [-2.487, 2.831, 12.436], [-2.518, 8.454, 12.475], [-4.833, 2.837, 11.198], [-4.833, 8.462, 11.205], [-6.634, 4.132, 11.154], [-6.634, 9.757, 11.16], [-3.297, 12.574, 11.128], [-3.284, 6.941, 11.156], [-8.971, 12.679, 12.423], [-8.967, 7.041, 12.404], [-9.896, 11.295, 11.192], [-9.888, 5.654, 11.187], [-0.006, 2.84, 11.184], [-0.014, 8.464, 11.203], [-0.925, 4.24, 12.41], [-0.936, 9.845, 12.406], [-5.089, 11.277, 11.206], [-5.088, 5.649, 11.208], [-2.562, 2.818, 9.728], [-2.565, 8.448, 9.74], [-7.351, 11.262, 9.741], [-7.347, 5.632, 9.743], [-9.144, 15.511, 9.771], [-9.142, 9.891, 9.767], [-0.765, 1.442, 9.764], [-0.769, 7.079, 9.767], [-5.793, 12.714, 9.734], [-5.793, 7.084, 9.734], [-4.12, 4.274, 9.732], [-4.123, 9.902, 9.735], [-2.41, 11.269, 9.601], [-2.41, 5.639, 9.601], [-7.503, 14.084, 9.601], [-7.503, 8.454, 9.601], [-1.652, 4.091, 8.288], [-1.652, 9.72, 8.288], [-8.261, 12.536, 8.288], [-8.261, 6.906, 8.288], [-3.305, 12.714, 8.288], [-3.305, 7.084, 8.288], [-9.777, 14.084, 8.288], [-9.777, 8.454, 8.288], [-4.957, 5.61, 8.288], [-4.957, 11.239, 8.288], [-4.957, 14.054, 8.288], [-4.957, 8.424, 8.288], [-0.136, 11.269, 8.288], [-0.136, 5.639, 8.288], [-6.608, 4.269, 8.288], [-6.608, 9.899, 8.288], [-7.465, 14.074, 6.882], [-7.465, 8.444, 6.882], [-2.449, 11.259, 6.88], [-2.449, 5.629, 6.88], [-4.073, 4.258, 6.889], [-4.073, 9.887, 6.889], [-5.841, 12.702, 6.888], [-5.841, 7.072, 6.888], [-0.862, 1.497, 6.86], [-0.862, 7.127, 6.86], [-9.052, 15.571, 6.861], [-9.052, 9.941, 6.861], [-7.399, 11.273, 6.649], [-7.399, 5.643, 6.649], [-2.515, 2.829, 6.65], [-2.515, 8.459, 6.65], [-6.488, 4.157, 5.532], [-6.488, 9.786, 5.532], [-8.37, 12.6, 5.5], [-8.37, 6.97, 5.5], [-4.842, 2.771, 5.676], [-4.842, 8.401, 5.676], [-3.426, 12.601, 5.532], [-3.426, 6.971, 5.532], [-0.164, 5.536, 5.665], [-0.164, 11.166, 5.665], [-9.75, 8.351, 5.664], [-9.75, 13.98, 5.664], [-5.072, 11.216, 5.676], [-5.072, 5.586, 5.676], [-1.544, 4.157, 5.5], [-1.544, 9.787, 5.5], [-16.608, 31.267, 15.467], [-17.7, 28.933, 16.169], [-15.119, 29.219, 16.069], [-12.517, 29.51, 15.629], [-16.111, 26.899, 15.353], [-13.558, 27.114, 15.94], [-10.937, 27.403, 16.08], [-17.222, 24.311, 15.818], [-14.727, 24.862, 16.029], [-11.887, 25.096, 15.472], [-19.278, 30.992, 16.235], [-15.482, 22.443, 16.028], [-13.008, 22.674, 15.431], [-10.378, 22.974, 16.208], [-14.069, 20.342, 16.049], [-11.44, 20.641, 15.986], [-18.893, 26.562, 15.292], [-9.862, 18.553, 16.065], [-18.381, 22.067, 15.348], [-17.874, 30.405, 18.523], [-18.896, 27.976, 18.512], [-16.309, 28.278, 18.432], [-13.711, 28.59, 18.373], [-17.36, 25.973, 17.792], [-14.761, 26.206, 18.531], [-12.171, 26.496, 18.49], [-18.397, 23.59, 18.52], [-15.826, 23.855, 18.496], [-13.155, 24.109, 17.899], [-10.618, 24.445, 18.528], [-16.951, 21.476, 17.859], [-14.259, 21.793, 18.545], [-11.643, 22.068, 18.446], [-15.303, 30.701, 18.508], [-12.677, 19.702, 18.306], [-10.036, 20.019, 18.517], [-11.118, 28.91, 18.322], [-19.466, 32.478, 18.518], [-16.676, 31.263, 20.844], [-17.72, 28.892, 20.844], [-15.111, 29.189, 20.844], [-12.502, 29.485, 20.844], [-16.154, 26.818, 20.844], [-13.546, 27.115, 20.844], [-10.937, 27.411, 20.844], [-17.198, 24.448, 20.844], [-14.589, 24.744, 20.844], [-11.98, 25.04, 20.844], [-19.285, 30.967, 20.844], [-15.633, 22.374, 20.844], [-13.024, 22.67, 20.844], [-10.415, 22.966, 20.844], [-14.068, 20.3, 20.844], [-11.459, 20.596, 20.844], [-18.763, 26.522, 20.844], [-9.894, 18.522, 20.844], [-18.242, 22.077, 20.844], [-17.894, 30.374, 23.214], [-18.937, 28.004, 23.214], [-16.328, 28.3, 23.214], [-13.72, 28.596, 23.214], [-17.372, 25.929, 23.214], [-14.763, 26.226, 23.214], [-12.154, 26.522, 23.214], [-18.415, 23.559, 23.214], [-15.807, 23.855, 23.214], [-13.198, 24.152, 23.214], [-10.589, 24.448, 23.214], [-16.85, 21.485, 23.214], [-14.241, 21.781, 23.214], [-11.633, 22.077, 23.214], [-15.285, 30.67, 23.214], [-12.676, 19.707, 23.214], [-10.067, 20.003, 23.214], [-11.111, 28.892, 23.214], [-19.459, 32.448, 23.214]]}, "structure_relaxed_by_DFT": {"cell_angstrom": [[0.0, 11.26, 0.0], [-9.913, 5.63, 0.0], [0.0, 0.0, 28.714]], "elements": ["Mo", "Mo", "Mo", "Mo", "N", "N", "N", "N", "N", "N", "N", "N", "Mo", "Mo", "Mo", "Mo", "Mo", "Mo", "N", "N", "N", "N", "N", "N", "Mo", "Mo", "Mo", "Mo", "N", "N", "Mo", "Mo", "Mo", "Mo", "Mo", "Mo", "N", "N", "N", "N", "N", "N", "N", "N", "Mo", "Mo", "Mo", "Mo", "N", "N", "N", "N", "N", "N", "Mo", "Mo", "Mo", "Mo", "Mo", "Mo", "Mo", "Mo", "N", "N", "Mo", "Mo", "Mo", "Mo", "N", "N", "N", "N", "N", "N", "N", "N", "Mo", "Mo", "Mo", "Mo", "N", "N", "N", "N", "Mo", "Mo", "N", "N", "Mo", "Mo", "Mo", "Mo", "Mo", "Mo", "N", "N", "Zn", "Zn", "Zn", "Zn", "Zn", "Zn", "Zn", "Zn", "Zn", "Zn", "Zn", "Zn", "Zn", "Zn", "Zn", "Zn", "Zn", "Zn", "Zn", "Zn", "Zn", "Zn", "Zn", "Zn", "Zn", "Zn", "Zn", "Zn", "Zn", "Zn", "Zn", "Zn", "Zn", "Zn", "Zn", "Zn", "Zn", "Zn", "Zn", "Zn", "Zn", "Zn", "Zn", "Zn", "Zn", "Zn", "Zn", "Zn", "Zn", "Zn", "Zn", "Zn", "Zn", "Zn", "Zn", "Zn", "Zn", "Zn", "Zn", "Zn", "Zn", "Zn", "Zn", "Zn", "Zn", "Zn", "Zn", "Zn", "Zn", "Zn", "Zn", "Zn", "Zn", "Zn", "Zn", "Zn"], "positions_angstrom": [[-7.491, 14.022, 12.483], [-7.495, 8.378, 12.468], [-2.436, 11.202, 12.432], [-2.435, 5.582, 12.502], [-3.95, 4.286, 12.482], [-3.967, 9.919, 12.497], [-5.968, 12.732, 12.492], [-5.966, 7.111, 12.484], [-2.366, 1.358, 13.676], [-2.43, 7.004, 13.801], [-7.523, 15.449, 13.785], [-7.526, 9.797, 13.782], [-7.384, 11.27, 12.493], [-7.37, 5.632, 12.49], [-2.528, 2.822, 12.462], [-2.552, 8.445, 12.5], [-4.82, 2.868, 11.182], [-4.816, 8.496, 11.189], [-6.633, 4.119, 11.147], [-6.633, 9.75, 11.148], [-3.289, 12.566, 11.124], [-3.281, 6.932, 11.151], [-8.927, 12.65, 12.434], [-8.937, 7.017, 12.428], [-9.882, 11.261, 11.189], [-9.867, 5.634, 11.186], [-0.042, 2.828, 11.179], [-0.045, 8.45, 11.195], [-0.981, 4.215, 12.446], [-0.985, 9.823, 12.426], [-5.104, 11.312, 11.195], [-5.098, 5.681, 11.189], [-2.581, 2.819, 9.756], [-2.578, 8.448, 9.773], [-7.343, 11.261, 9.772], [-7.339, 5.632, 9.768], [-9.147, 15.512, 9.767], [-9.146, 9.89, 9.764], [-0.77, 1.441, 9.762], [-0.771, 7.074, 9.764], [-5.783, 12.714, 9.736], [-5.78, 7.086, 9.736], [-4.135, 4.274, 9.736], [-4.138, 9.902, 9.737], [-2.41, 11.269, 9.601], [-2.41, 5.639, 9.601], [-7.503, 14.084, 9.601], [-7.503, 8.454, 9.601], [-1.652, 4.091, 8.288], [-1.652, 9.72, 8.288], [-8.261, 12.536, 8.288], [-8.261, 6.906, 8.288], [-3.305, 12.714, 8.288], [-3.305, 7.084, 8.288], [-9.777, 14.084, 8.288], [-9.777, 8.454, 8.288], [-4.957, 5.61, 8.288], [-4.957, 11.239, 8.288], [-4.957, 14.054, 8.288], [-4.957, 8.424, 8.288], [-0.136, 11.269, 8.288], [-0.136, 5.639, 8.288], [-6.608, 4.269, 8.288], [-6.608, 9.899, 8.288], [-7.465, 14.074, 6.882], [-7.465, 8.444, 6.882], [-2.449, 11.259, 6.88], [-2.449, 5.629, 6.88], [-4.073, 4.258, 6.889], [-4.073, 9.887, 6.889], [-5.841, 12.702, 6.888], [-5.841, 7.072, 6.888], [-0.862, 1.497, 6.86], [-0.862, 7.127, 6.86], [-9.052, 15.571, 6.861], [-9.052, 9.941, 6.861], [-7.399, 11.273, 6.649], [-7.399, 5.643, 6.649], [-2.515, 2.829, 6.65], [-2.515, 8.459, 6.65], [-6.488, 4.157, 5.532], [-6.488, 9.786, 5.532], [-8.37, 12.6, 5.5], [-8.37, 6.97, 5.5], [-4.842, 2.771, 5.676], [-4.842, 8.401, 5.676], [-3.426, 12.601, 5.532], [-3.426, 6.971, 5.532], [-0.164, 5.536, 5.665], [-0.164, 11.166, 5.665], [-9.75, 8.351, 5.664], [-9.75, 13.98, 5.664], [-5.072, 11.216, 5.676], [-5.072, 5.586, 5.676], [-1.544, 4.157, 5.5], [-1.544, 9.787, 5.5], [-16.629, 31.284, 15.581], [-17.68, 28.932, 16.046], [-15.1, 29.188, 15.91], [-12.488, 29.486, 15.657], [-16.111, 26.827, 15.47], [-13.537, 27.085, 15.897], [-10.91, 27.39, 15.96], [-17.182, 24.329, 15.99], [-14.628, 24.78, 16.004], [-11.926, 25.037, 15.595], [-19.276, 30.961, 16.092], [-15.522, 22.395, 16.014], [-12.984, 22.684, 15.607], [-10.332, 22.952, 16.068], [-14.046, 20.316, 15.919], [-11.414, 20.628, 15.92], [-18.781, 26.526, 15.418], [-9.85, 18.536, 15.932], [-18.279, 22.052, 15.494], [-17.871, 30.398, 18.396], [-18.907, 27.997, 18.403], [-16.299, 28.301, 18.337], [-13.705, 28.603, 18.295], [-17.356, 25.978, 17.998], [-14.753, 26.234, 18.421], [-12.149, 26.526, 18.394], [-18.406, 23.588, 18.414], [-15.805, 23.868, 18.426], [-13.183, 24.147, 18.16], [-10.597, 24.455, 18.386], [-16.874, 21.497, 18.089], [-14.239, 21.78, 18.427], [-11.631, 22.076, 18.331], [-15.28, 30.682, 18.399], [-12.666, 19.708, 18.277], [-10.045, 20.019, 18.408], [-11.106, 28.911, 18.266], [-19.453, 32.476, 18.384], [-16.666, 31.272, 20.718], [-17.71, 28.901, 20.718], [-15.101, 29.198, 20.718], [-12.492, 29.494, 20.718], [-16.145, 26.827, 20.718], [-13.536, 27.123, 20.718], [-10.927, 27.42, 20.718], [-17.188, 24.457, 20.718], [-14.579, 24.753, 20.718], [-11.971, 25.049, 20.718], [-19.275, 30.975, 20.718], [-15.623, 22.382, 20.718], [-13.014, 22.679, 20.718], [-10.405, 22.975, 20.718], [-14.058, 20.308, 20.718], [-11.449, 20.605, 20.718], [-18.753, 26.531, 20.718], [-9.884, 18.53, 20.718], [-18.232, 22.086, 20.718], [-17.884, 30.383, 23.088], [-18.927, 28.012, 23.088], [-16.318, 28.309, 23.088], [-13.71, 28.605, 23.088], [-17.362, 25.938, 23.088], [-14.753, 26.234, 23.088], [-12.144, 26.531, 23.088], [-18.406, 23.568, 23.088], [-15.797, 23.864, 23.088], [-13.188, 24.16, 23.088], [-10.579, 24.457, 23.088], [-16.84, 21.494, 23.088], [-14.232, 21.79, 23.088], [-11.623, 22.086, 23.088], [-15.275, 30.679, 23.088], [-12.666, 19.716, 23.088], [-10.058, 20.012, 23.088], [-11.101, 28.901, 23.088], [-19.449, 32.457, 23.088]]}, "run_times": ["search of a film's placings with PET-MAD (172 atoms): 186 s on 16 vCPUs (AMD EPYC).", "r²SCAN+rVV10 relaxation of a slab, 5 runs (76 to 172 atoms): 66 to 624 s each on 16 vCPUs (AMD EPYC)."]}